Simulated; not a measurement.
{"series": "Ions by the loss of Cl from GeF₄₋ₙClₙ, in the gas", "what_changes": "the number of F ligands that Cl replaces, n", "about": "These values are gathered from the members' own records, and the series may have further members that aren't given here. A pair of members is compared in the methods that have both. The methods disagree on it if two put it in opposite orders, each by more than any stated margin, and it's otherwise too close to tell if one is within that margin. Signs are counted likewise. A percentage is null where the mean size is within the margin. Agreement between methods doesn't show that they're right.", "quantities": [{"quantity": "the threshold at 0 K of dissociative attachment, with the electron on what is lost, in eV", "methods_and_checks": ["A threshold is the least energy that an electron has to bring for the parts at rest, with no barrier or resonance calculated, and a negative one means that the step gives out energy. Single points in PySCF, in a triple-zeta basis with diffuse functions (quadruple zeta for CCSD(T)), on ωB97X-D3(BJ) structures, with a shared spin–orbit shift and, unless the value is vertical, zero-point energy. A member may never have been made. Each ion has the lowest form that any start reached. Other isomers weren't searched for, and may lie lower. Thresholds of attachment aren't checked against measurements."], "members": [{"member": "e⁻ + GeF3Cl → GeF3 + Cl⁻", "ωB97M-V": 0.37, "PBE0-D3(BJ)": 0.41, "r²SCAN-D4": 0.35, "B2GP-PLYP-D3(BJ)": 0.46, "CCSD(T)": 0.56}, {"member": "e⁻ + GeF2Cl2 → GeF2Cl + Cl⁻", "ωB97M-V": 0.32, "PBE0-D3(BJ)": 0.34, "r²SCAN-D4": 0.28, "B2GP-PLYP-D3(BJ)": 0.4, "CCSD(T)": 0.48}, {"member": "e⁻ + GeFCl3 → GeFCl2 + Cl⁻", "ωB97M-V": 0.25, "PBE0-D3(BJ)": 0.27, "r²SCAN-D4": 0.2, "B2GP-PLYP-D3(BJ)": 0.33, "CCSD(T)": 0.4}, {"member": "e⁻ + GeCl4 → GeCl3 + Cl⁻", "ωB97M-V": 0.18, "PBE0-D3(BJ)": 0.19, "r²SCAN-D4": 0.11, "B2GP-PLYP-D3(BJ)": 0.25, "CCSD(T)": 0.31}], "agreement": {"margin": 0.05, "all methods": {"on_each_member's_sign": {"agree": 4, "disagree": 0}, "on_each_pair's_order": {"agree": 5, "disagree": 0, "too_close_to_tell": 1}}, "PBE0-D3(BJ) against ωB97M-V": {"on_each_member's_sign": {"agree": 4, "disagree": 0}, "on_each_pair's_order": {"agree": 5, "disagree": 0, "too_close_to_tell": 1}, "mean_difference": 0.0225, "mean_absolute_difference_as_percent_of_the_mean_size": 8.0, "mean_absolute_difference_in_changes_between_members_as_percent_of_their_mean_size": 14.1}, "r²SCAN-D4 against ωB97M-V": {"on_each_member's_sign": {"agree": 4, "disagree": 0}, "on_each_pair's_order": {"agree": 5, "disagree": 0, "too_close_to_tell": 1}, "mean_difference": -0.045, "mean_absolute_difference_as_percent_of_the_mean_size": 16.1, "mean_absolute_difference_in_changes_between_members_as_percent_of_their_mean_size": 25.0}, "B2GP-PLYP-D3(BJ) against ωB97M-V": {"on_each_member's_sign": {"agree": 4, "disagree": 0}, "on_each_pair's_order": {"agree": 5, "disagree": 0, "too_close_to_tell": 1}, "mean_difference": 0.08, "mean_absolute_difference_as_percent_of_the_mean_size": 28.6, "mean_absolute_difference_in_changes_between_members_as_percent_of_their_mean_size": 9.4}, "CCSD(T) against ωB97M-V": {"on_each_member's_sign": {"agree": 4, "disagree": 0}, "on_each_pair's_order": {"agree": 5, "disagree": 0, "too_close_to_tell": 1}, "mean_difference": 0.158, "mean_absolute_difference_as_percent_of_the_mean_size": 56.3, "mean_absolute_difference_in_changes_between_members_as_percent_of_their_mean_size": 29.7}}}, {"quantity": "the threshold at 0 K of dissociative ionisation, in eV", "methods_and_checks": ["A threshold is the least energy that an electron has to bring for the parts at rest, with no barrier or resonance calculated, and a negative one means that the step gives out energy. Single points in PySCF, in a triple-zeta basis with diffuse functions (quadruple zeta for CCSD(T)), on ωB97X-D3(BJ) structures, with a shared spin–orbit shift and, unless the value is vertical, zero-point energy. A member may never have been made. Each ion has the lowest form that any start reached. Other isomers weren't searched for, and may lie lower. The check that follows covers only the members that are marked as within it. On 16 measured thresholds of dissociative ionisation (of halomethanes, three hydrides and three carbonyls), ωB97M-V is off by a mean of 0.25 eV (2.1%), which passes the limit of 3% that was set beforehand, as do its trends."], "members": [{"member": "e⁻ + GeF3Cl → GeF3⁺ + Cl + 2 e⁻", "ωB97M-V": 14.08, "PBE0-D3(BJ)": 14.08, "r²SCAN-D4": 14.13, "B2GP-PLYP-D3(BJ)": 14.05, "CCSD(T)": 14.1}, {"member": "e⁻ + GeF2Cl2 → GeF2Cl⁺ + Cl + 2 e⁻", "ωB97M-V": 13.31, "PBE0-D3(BJ)": 13.31, "r²SCAN-D4": 13.37, "B2GP-PLYP-D3(BJ)": 13.29, "CCSD(T)": 13.34}, {"member": "e⁻ + GeFCl3 → GeFCl2⁺ + Cl + 2 e⁻", "ωB97M-V": 12.72, "PBE0-D3(BJ)": 12.72, "r²SCAN-D4": 12.77, "B2GP-PLYP-D3(BJ)": 12.69, "CCSD(T)": 12.75}, {"member": "e⁻ + GeCl4 → GeCl3⁺ + Cl + 2 e⁻", "ωB97M-V": 12.26, "PBE0-D3(BJ)": 12.24, "r²SCAN-D4": 12.28, "B2GP-PLYP-D3(BJ)": 12.22, "CCSD(T)": 12.27}], "agreement": {"margin": 0.05, "all methods": {"on_each_member's_sign": {"agree": 4, "disagree": 0}, "on_each_pair's_order": {"agree": 6, "disagree": 0}}, "PBE0-D3(BJ) against ωB97M-V": {"on_each_member's_sign": {"agree": 4, "disagree": 0}, "on_each_pair's_order": {"agree": 6, "disagree": 0}, "mean_difference": -0.005, "mean_absolute_difference_as_percent_of_the_mean_size": 0.0, "mean_absolute_difference_in_changes_between_members_as_percent_of_their_mean_size": 1.0}, "r²SCAN-D4 against ωB97M-V": {"on_each_member's_sign": {"agree": 4, "disagree": 0}, "on_each_pair's_order": {"agree": 6, "disagree": 0}, "mean_difference": 0.045, "mean_absolute_difference_as_percent_of_the_mean_size": 0.3, "mean_absolute_difference_in_changes_between_members_as_percent_of_their_mean_size": 2.0}, "B2GP-PLYP-D3(BJ) against ωB97M-V": {"on_each_member's_sign": {"agree": 4, "disagree": 0}, "on_each_pair's_order": {"agree": 6, "disagree": 0}, "mean_difference": -0.03, "mean_absolute_difference_as_percent_of_the_mean_size": 0.2, "mean_absolute_difference_in_changes_between_members_as_percent_of_their_mean_size": 1.0}, "CCSD(T) against ωB97M-V": {"on_each_member's_sign": {"agree": 4, "disagree": 0}, "on_each_pair's_order": {"agree": 6, "disagree": 0}, "mean_difference": 0.0225, "mean_absolute_difference_as_percent_of_the_mean_size": 0.2, "mean_absolute_difference_in_changes_between_members_as_percent_of_their_mean_size": 1.2}}}, {"quantity": "the threshold at 0 K of dissociative attachment, with the electron on what remains, in eV", "methods_and_checks": ["A threshold is the least energy that an electron has to bring for the parts at rest, with no barrier or resonance calculated, and a negative one means that the step gives out energy. Single points in PySCF, in a triple-zeta basis with diffuse functions (quadruple zeta for CCSD(T)), on ωB97X-D3(BJ) structures, with a shared spin–orbit shift and, unless the value is vertical, zero-point energy. A member may never have been made. Each ion has the lowest form that any start reached. Other isomers weren't searched for, and may lie lower. Thresholds of attachment aren't checked against measurements."], "members": [{"member": "e⁻ + GeF3Cl → GeF3⁻ + Cl", "ωB97M-V": 0.15, "PBE0-D3(BJ)": 0.27, "r²SCAN-D4": 0.31, "B2GP-PLYP-D3(BJ)": 0.23, "CCSD(T)": 0.31}, {"member": "e⁻ + GeF2Cl2 → GeF2Cl⁻ + Cl", "ωB97M-V": 0.05, "PBE0-D3(BJ)": 0.16, "r²SCAN-D4": 0.19, "B2GP-PLYP-D3(BJ)": 0.13, "CCSD(T)": 0.19}, {"member": "e⁻ + GeFCl3 → GeFCl2⁻ + Cl", "ωB97M-V": -0.03, "PBE0-D3(BJ)": 0.07, "r²SCAN-D4": 0.08, "B2GP-PLYP-D3(BJ)": 0.04, "CCSD(T)": 0.09}, {"member": "e⁻ + GeCl4 → GeCl3⁻ + Cl", "ωB97M-V": -0.1, "PBE0-D3(BJ)": -0.03, "r²SCAN-D4": -0.03, "B2GP-PLYP-D3(BJ)": -0.05, "CCSD(T)": -0.01}], "agreement": {"margin": 0.05, "all methods": {"on_each_member's_sign": {"agree": 1, "disagree": 0, "too_close_to_tell": 3}, "on_each_pair's_order": {"agree": 6, "disagree": 0}}, "PBE0-D3(BJ) against ωB97M-V": {"on_each_member's_sign": {"agree": 1, "disagree": 0, "too_close_to_tell": 3}, "on_each_pair's_order": {"agree": 6, "disagree": 0}, "mean_difference": 0.1, "mean_absolute_difference_as_percent_of_the_mean_size": 121.2, "mean_absolute_difference_in_changes_between_members_as_percent_of_their_mean_size": 19.3}, "r²SCAN-D4 against ωB97M-V": {"on_each_member's_sign": {"agree": 1, "disagree": 0, "too_close_to_tell": 3}, "on_each_pair's_order": {"agree": 6, "disagree": 0}, "mean_difference": 0.12, "mean_absolute_difference_as_percent_of_the_mean_size": 145.5, "mean_absolute_difference_in_changes_between_members_as_percent_of_their_mean_size": 36.1}, "B2GP-PLYP-D3(BJ) against ωB97M-V": {"on_each_member's_sign": {"agree": 1, "disagree": 0, "too_close_to_tell": 3}, "on_each_pair's_order": {"agree": 6, "disagree": 0}, "mean_difference": 0.07, "mean_absolute_difference_as_percent_of_the_mean_size": 84.8, "mean_absolute_difference_in_changes_between_members_as_percent_of_their_mean_size": 12.0}, "CCSD(T) against ωB97M-V": {"on_each_member's_sign": {"agree": 1, "disagree": 0, "too_close_to_tell": 3}, "on_each_pair's_order": {"agree": 6, "disagree": 0}, "mean_difference": 0.128, "mean_absolute_difference_as_percent_of_the_mean_size": 154.5, "mean_absolute_difference_in_changes_between_members_as_percent_of_their_mean_size": 27.7}}}]}